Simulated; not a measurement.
{"step": "HfCl2* + H* → HfCl* + HCl*", "face": "HfN(100)", "about": "Part of a network of reactions for the thermal atomic layer deposition of HfN on itself. The slab was cut from the crystal at rev-vdW-DF2's lattice (a = 4.529 Å), and is 6.9 Å thick, with its lowest 50% of atoms held and Hf and N outermost. In rev-vdW-DF2 it had the lowest surface energy of 6 endings with the film's own formula, of 6 low-index faces that aren't polar, each in its smallest cell. In rev-vdW-DF2's tests of this slab with Cl, CO and an adatom, a finer k-mesh than the energies' moved an energy of adsorption by up to 0.02 eV (1.1%), a wider cell (where the site was the same) by 0.01 eV (0.6%), and more held layers by 0.07 eV (3.0%), where the percentages are of those energies' mean size. Its low work function can bring the program's warning of density in the vacuum, but 7.5 Å more vacuum moved the energies of NH₃, NH₂ and Br by at most 0.001 eV (0.1% of their binding). Vibrations are taken on a rigid slab, so by the reduced mass the stretch of a bond to one of its N, other than H's, can be a quarter or more too low.", "method": "Plane-wave PAW DFT in our DFT code. rev-vdW-DF2 made the structures and vibrations, from starts that learned potentials proposed, and r²SCAN+rVV10, optB88-vdW and RPBE are single points on those structures. optB88-vdW is close kin to rev-vdW-DF2, so their agreement shows little, and RPBE has no dispersion, so it binds large fragments too weakly. A star marks what is adsorbed. Each fragment is alone in its cell on a clean face, where a film that grows is crowded and rough. Energies are electronic, with no zero-point energy unless they say so. The slab is Hf40N40, with its lowest 40 atoms held, in a cell of 1.03 nm² by 27.5 Å, with a dipole correction. Its k-mesh is 2×2 shifted for structures and 3×3 for energies, which are extrapolated from a Gaussian smearing of 0.2 eV. Each energy had a search for lower electronic states. rev-vdW-DF2's also tested for a magnet, and the other methods have spin only where it found one. Reactants and products are each at their lowest found, and apart, from runs that aren't among those timed here.", "search": "The learned potential PET-MAD began 36 scans and 80 guesses with the bonds half made, and refined the lowest.", "known_errors": ["Against 9 binding energies of H, O and small molecules on Ru, Rh and Ir, derived from measurements, the mean absolute error was 0.33 eV (29% of the mean size) in rev-vdW-DF2, 0.49 (43%) in r²SCAN+rVV10, 0.33 (29%) in optB88-vdW and 0.29 (25%) in RPBE. In rev-vdW-DF2, all of them were too strong. RPBE's error is mostly that of NH₃ and two alkanes, which it binds too weakly or not at all. In rev-vdW-DF2, 7 differences between them of over 0.2 eV (0.61 on average) were 25% off, and 100% had the right sign. So rev-vdW-DF2 missed our pass mark (0.2 eV and 25%, with differences under 50% off and 85% right in sign). Trends between faces are barely tested. No measured case had a halogen, a precursor or a large ligand, or was on Mo or a compound.", "In all 26 whole reactions that were checked against tabulated enthalpies (of metal halides, carbonyls and RuO₄), all four methods put the way from the gaseous precursor to the film too far uphill, by a mean 1.6 to 1.9 eV a molecule (47% to 57% of the mean size). Their spread doesn't show this error, and how it's shared among the steps is unknown.", "A random 162 steps were searched again on PET-MAD alone, about three times as hard and from another seed. In rev-vdW-DF2 its top was over 0.1 eV lower (about 14% of a typical barrier) in 24, and that much higher in 11. Only 10 of the lower ones were converged saddles that lead to the products, and those were at most 0.5 eV lower.", "As a test of the program alone, VASP made r²SCAN+rVV10 single points on the same structures for 1099 steps of smaller fragments without spin. Its barriers differed from our DFT code's by a mean 0.004 eV (0.6% of their mean size), and by at most 0.03."], "outcome": "Its barrier is unknown, which doesn't show that the step is slow. The search with the potential found no path from these reactants to these products.", "notes": ["HCl* has no energy, as it relaxed to Cl* + H*."], "run_times": ["a search for a fragment's poses with the learned potential PET-MAD (83 atoms): 433 s on 16 vCPUs (Intel Xeon).", "a search for a step's saddles with the learned potential PET-MAD (84 atoms): 1,581 s on 16 vCPUs (AMD EPYC)."]}